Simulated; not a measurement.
{"formula": "SrAgIO6", "space_group": "P312", "property": "magnetic ground state among collinear orders", "method": {"name": "r²SCAN", "program": "dft", "known_error": "On insulators without a U in our tests, it told rightly whether a magnet has a net moment or is an antiferromagnet in 124 of 135, missed measured ordered moments by 0.4 μB on average, and gave an order to 9 of 22 that really have none. Its competing phases and elements may have used any of our builds. Put on one zero, their energies agreed within 0.13 meV per atom in nine of ten, but about one magnetic run in fifty ended in another state."}, "notes": ["The moments are spins alone, and a site's is that within a sphere whose radius is about 0.4 of its atom's shortest bond.", "The values with spin–orbit coupling rest on a further run, with no atom moved and the spins started along c. All the others leave it out."], "caution": "Some of these results are doubtful; see the notes after them.", "structure": {"cell": {"a": 5.401, "c": 5.261}, "sites": [["Ag", "1a", 0, 0, 0], ["Sr", "1d", "1/3", "2/3", 0.5], ["I", "1e", "2/3", "1/3", 0], ["O", "6l", 0.3738, 0.0572, 0.7934]], "relaxed_in": "r²SCAN", "starting_structure": "a calculated one from the Alexandria database"}, "values": {"magnetic_order": "antiferromagnetic", "kind_of_order_is_decided_in_this_method": false, "net_moment_μB_per_formula_unit": 0.0, "site_moments_μB": {"Ag": [0.74, -0.74], "O": [0.2, -0.2]}, "with_spin_orbit": {"sizes_of_spin_moments_μB": {"Ag": 0.74, "O": 0.2}}, "without_it_on_the_same_k_points": {"sizes_of_spin_moments_μB": {"Ag": 0.74, "O": 0.2}}, "list_of_orders": [{"order": "the ground state's order (spins opposed in all of the Ag–Ag pairs at 5.26 Å and none at 5.40 Å)", "energy_meV_per_magnetic_atom": -0.3}, {"order": "spins opposed in half of the Ag–Ag pairs at 5.26 Å and none at 5.40 Å", "energy_meV_per_magnetic_atom": -0.2}, {"order": "parallel spins", "energy_meV_per_magnetic_atom": 0}, {"order": "spins opposed in none of the Ag–Ag pairs at 5.26 Å and 2/3 at 5.40 Å", "energy_meV_per_magnetic_atom": 1.8}]}, "ground_state": {"method": "r²SCAN", "program": "dft", "energy_above_hull_meV_per_atom": 54}, "notes_on_the_results": {"notes": ["By their coarse meshes of k-points, the list's energies can be several meV off.", "The magnetic order is undecided, since the lowest states are too close to rank with confidence. One of them has a net moment of 2.0 μB per formula unit, and the values are for another. Spins are opposed in all of the Ag–Ag pairs at 5.26 Å and in none at 5.40 Å. The spins form alternating (001) layers, 5.3 Å apart.", "This is the lowest state found from six collinear starts. The list's distances and energies, per Ag, are from rougher runs with fewer k-points, on the structure relaxed from parallel spins. With the full k-points, and relaxed only where that promised a gain, this state lies 0.3 meV per Ag below parallel spins. Relaxing this order promised next to no gain, so its structure is the one to which the parallel start relaxed. The gap depends on the order: in r²SCAN and on the same k-points, another state, with a net moment of 2.0 μB per formula unit, has a gap that is 0.09 eV narrower. The list leaves out further states, from +1.9 up.", "Without a U, the gap in r²SCAN of a compound with moments on an open d shell can be several times too narrow."]}}